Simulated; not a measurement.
{"formula": "CaNdInBr6", "space_group": "P-31c", "property": "band gap", "method": {"name": "HSE06, without phonons or spin–orbit coupling", "program": "our DFT code", "known_error": "In our tests on six semiconductors with 4f electrons in the core, HSE06's gap was narrower than the measured one, mostly an edge of absorption, by 0.35 eV on average and by up to 0.6."}, "notes": ["Real 4f levels can lie within the gap, and absorb light below it.", "The gap with spin–orbit coupling isn't calculated, since our PAW files with 4f electrons in the core are only scalar-relativistic.", "Spin–orbit coupling, which is left out, may narrow this gap.", "The remaining notes are on the crystal's structure and ground state.", "Nd is calculated as trivalent, with its 4f electrons held in the core, so their moment and levels are left out. Its PAW file is pslibrary's, regenerated with an added f projector that was set by agreement with VASP."], "values": {"band_gap_eV": 3.61, "gap_type": "indirect", "valence_top_at": "Γ", "conduction_bottom_at": "M", "least_direct_gap_eV": 3.81, "least_direct_gap_at": "Γ", "band_gap_with_spin_orbit_eV": null}, "structure": {"cell": {"a": 7.469, "c": 13.546}, "sites": [["Ca", "2c", "1/3", "2/3", 0.25], ["Nd", "2d", "2/3", "1/3", 0.25], ["In", "2b", 0, 0, 0], ["Br", "12i", -0.0011, 0.3678, 0.628]], "relaxed_in": "r²SCAN+rVV10", "starting_structure": "a calculated one from the Alexandria database"}, "ground_state": {"method": "r²SCAN+rVV10", "program": "our DFT code", "energy_above_hull_meV_per_atom": 54, "band_gap_eV": 3.05, "magnetic_order_without_4f_moments": "none"}, "run_times": {"this_property": ["Our DFT code, HSE06 single point with band energies (18 atoms, 12 k-points, bands at 4 k-points): 3.8 min on 16 vCPUs (Intel Xeon)."]}}